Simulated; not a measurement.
{"formula": "Dy3NiAlS7", "space_group": "P6_3", "property": "band gap and magnetic moments under pressure", "method": {"name": "r²SCAN, from cells of slightly less and more volume with the shape and atoms relaxed, at 0 K", "program": "our DFT code", "known_error": "In our tests of r²SCAN on nine mostly stiff crystals without moments, the gap's dE/d ln V was on average 1.0 eV from the measured one and its dE/dP 7 meV per GPa, though a soft crystal's error per GPa can be many times that, and those tests say nothing of a magnet's slopes; none of those tests used our PAW files with 4f in the core."}, "notes": ["With 4f held in the core, the band edges are those of the other electrons, and the real crystal may have a 4f level between them.", "The remaining notes are on the crystal's structure and ground state.", "Dy is calculated as trivalent, with its 4f electrons held in the core, so their moment and levels are left out. Its PAW file is pslibrary's, regenerated with an added f projector that was set by agreement with VASP.", "r²SCAN can choose the wrong magnetic order, or give one to a crystal that really has none."], "caution": "The crystal's structure or ground state is in some doubt; see the notes after the results.", "values": {"gap_slope_with_pressure_meV_per_GPa": -25.9, "gap_slope_with_log_volume_eV": 1.8, "least_direct_gap_slope_with_log_volume_eV": 1.41, "log_moment_slope_with_log_volume": 0.11, "hydrostatic_bulk_modulus_GPa": 69.7}, "structure": {"cell": {"a": 9.545, "c": 6.142}, "sites": [["Dy", "6c", 0.156, 0.3768, 0], ["Ni", "2a", 0, 0, 0.3336], ["Al", "2b", "1/3", "2/3", 0.4254], ["S", "2b", "1/3", "2/3", 0.788], ["S", "6c", 0.0897, 0.5679, 0.2713], ["S", "6c", 0.101, 0.2322, 0.594]], "relaxed_in": "r²SCAN", "starting_structure": "a calculated one from the Materials Project"}, "ground_state": {"method": "r²SCAN", "program": "our DFT code", "energy_above_hull_meV_per_atom": 1, "band_gap_eV": 1.6, "magnetic_order_without_4f_moments": "antiferromagnetic"}, "notes_on_the_results": {"notes": ["With 2% less and more volume (steps of 0.02 in ln V), and the shape and atoms relaxed, in the same magnetic order, the pressure changes by +1.46 and −1.33 GPa, which is a bulk modulus of 69.7 GPa. Each 1% of volume changes a by 0.36% and c by 0.28%.", "The r²SCAN gap changes by −37 meV when squeezed and by +35 meV when stretched, so dE/d ln V is 1.80 eV and dE/dP is −25.9 meV per GPa.", "The least direct gap changes by −29 meV when squeezed and by +28 meV when stretched, so its dE/d ln V is 1.41 eV and its dE/dP is −20.2 meV per GPa.", "The integral of the spin density's size, which is 0.16 μB per atom, changes by −0.23% when squeezed and by +0.22% when stretched, so d ln m/d ln V is 0.11.", "The remaining notes are on the crystal's structure and ground state.", "Without a U, the gap in r²SCAN of a compound with moments on an open d shell can be several times too narrow."]}, "run_times": {"this_property": ["Our DFT code, r²SCAN relaxation in a fixed cell, 5 runs (24 atoms, 96 k-points, spin-polarised): from 56 s (3 steps) to 1.7 min (5 steps) on 16 vCPUs (AMD EPYC), summing to 6.3 min.", "Our DFT code, r²SCAN single point with band energies, 3 runs (24 atoms, 96 k-points, bands at 44 k-points, spin-polarised): 43 to 65 s each on 16 vCPUs (AMD EPYC), summing to 2.6 min.", "Together these used 2.4 vCPU-hours."]}}